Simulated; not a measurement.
{"formula": "Ti3VO8", "space_group": "C222", "property": "electronic permittivity and Born charges", "method": {"name": "HSE06 perturbation theory, with the ions held, on the structure from r²SCAN+U (U = 1.4 eV on Ti and 1 eV on V), in its magnetic order", "program": "dft", "known_error": "In our tests of HSE06 on 15 magnetic insulators, beside four in which it gave no value or didn't finish, the electronic permittivity was typically 6% from the measured one, and no crystal's mean error was much over 10%, except in two compounds of Eu, whose values were 20 and 51% too high."}, "notes": ["The indices and the reflectance, at normal incidence, hold well below the gap and above the vibrations, and the polarisability is by Clausius and Mossotti's relation. A single permittivity is a mean over directions, and the single index and the reflectance follow from the mean electronic permittivity. The principal indices are listed lowest first, and the birefringence is their spread.", "Tensors have x along a and y in the plane of a and b, and a Born tensor is that of the atom at its site's listed position, with a row for each direction of the field. An element's sites are numbered in the structure's order.", "The structure's stability wasn't tested in HSE06.", "The remaining notes are on the crystal's structure and ground state.", "r²SCAN+U can choose the wrong magnetic order, or give one to a crystal that really has none.", "A U can give moments to a compound with one d electron that really has none, as it does the metal SrVO₃, and VO₂, whose ions really pair."], "caution": "Some of these results are doubtful; see the notes after them.", "values": {"electronic_permittivity": 5.21, "refractive_index": 2.28, "principal_refractive_indices": [2.112, 2.313, 2.413], "birefringence": 0.301, "reflectance_below_the_gap": 0.153, "electronic_polarisability_Å3_per_formula_unit": 19.2, "electronic_permittivity_tensor": [[4.46, 0, 0], [0, 5.35, 0], [0, 0, 5.82]], "born_charges_e": [{"site": "Ti1", "mean": 4.68, "tensor": [[2.76, 0, 0], [0, 4.69, 0], [0, 0, 6.59]]}, {"site": "Ti2", "mean": 6.19, "tensor": [[6.09, 3.25, 0], [2.59, 6.02, 0], [0, 0, 6.46]]}, {"site": "V", "mean": 4.53, "tensor": [[2.68, 0, 0], [0, 5.49, 0], [0, 0, 5.42]]}, {"site": "O1", "mean": -2.88, "tensor": [[-2.88, 0, 1.98], [0, -2.58, 0], [1.85, 0, -3.2]]}, {"site": "O2", "mean": -2.86, "tensor": [[-2.4, 0, -1.52], [0, -3.14, 0], [-1.63, 0, -3.05]]}, {"site": "O3", "mean": -2.52, "tensor": [[-1.77, -0.88, 0], [-0.87, -2.7, 0.1], [-0.1, -0.06, -3.11]]}]}, "structure": {"cell": {"a": 5.329, "b": 9.01, "c": 5.727}, "sites": [["Ti", "2a", 0, 0, 0], ["Ti", "4k", 0.25, 0.25, 0.7541], ["V", "2d", 0, 0, 0.5], ["O", "4g", 0, 0.2217, 0], ["O", "4h", 0, 0.2113, 0.5], ["O", "8l", 0.2388, 0.0347, 0.7508]], "relaxed_in": "r²SCAN+U (U = 1.4 eV on Ti and 1 eV on V)", "starting_structure": "a calculated one from the Alexandria database"}, "ground_state": {"method": "r²SCAN+U", "program": "dft", "energy_above_hull_meV_per_atom": 109, "magnetic_order": "ferromagnetic", "kind_of_order_is_decided_in_this_method": false}, "notes_on_the_results": {"notes": ["Where the gap without exact exchange is narrow or closed, as it is here, HSE06's electronic permittivity can be far off.", "The remaining notes are on the crystal's structure and ground state.", "The magnetic order is undecided, since the lowest states are too close to rank with confidence.", "The gap depends on the order: in r²SCAN+U and on the same k-points, another state, with opposed spins and no net moment, has a gap that is 0.09 eV wider."]}, "run_times": {"this_property": ["HSE06 single point (12 atoms, 60 k-points, spin-polarised): 1.9 min on 16 vCPUs (AMD EPYC).", "HSE06 DFPT permittivity and Born charges with their ground state (12 atoms, 60 k-points, spin-polarised): 12 min on 32 vCPUs (AMD EPYC).", "Together these used 6.7 vCPU-hours."]}}